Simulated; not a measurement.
{"formula": "SrCo3(P2O7)2", "space_group": "P2_1/c", "property": "phonon spectrum", "method": {"name": "harmonic phonons by finite displacements in r²SCAN+U", "program": "The DFT code for the forces and phonopy 4.13 for the interpolation, with our own scripts for the force constants and sums", "known_error": "In our tests of r²SCAN on magnetic insulators, mostly with a U, the highest optical frequency at Γ, without any longitudinal shift, was typically 1% from the measured one and at worst 35% (17 crystals), and the entropy, which lacks the spins' part, up to 22% too low (4)."}, "notes": ["The force constants are from frozen waves at 8 distinct wavevectors, on a superlattice that is at least 14 Å across.", "The LO–TO splitting is from Born charges and ε∞ found by perturbation theory with PBEsol+U, on the crystal as relaxed in PBEsol+U, with a U of 3.32 eV on Co, so the longitudinal modes and the highest frequency are less sure than the rest.", "The optical frequencies at Γ are without the shift of the longitudinal modes.", "The sums over the modes are given whether or not the crystal survives to each temperature, and leave out anharmonicity, thermal expansion and the spins' part.", "An instability between the calculated wavevectors could be missed, as could a weak one to a uniform strain.", "The Debye temperature is that of a Debye spectrum with the same mean frequency, and can lie far from the usual one, which rests on the sound waves.", "The dispersion's lines are in the reciprocal axes of the conventional cell, and run from Γ up to the wave that doubles the primitive cell. A point with * is interpolated, which is least sure for the lowest branches, and can make a real mode imaginary. At ζ = 0 the longitudinal modes have their shift for that direction. Only the lowest and the highest modes are listed, and … stands for the rest.", "Wavevectors q are in the reciprocal axes of the conventional cell.", "The remaining notes are on the crystal's structure and ground state.", "In our tests on oxides, the gap in r²SCAN with a U missed measured ones by 0.5 eV on average, and was about as often too wide as too narrow.", "r²SCAN+U can choose the wrong magnetic order, or give one to a crystal that really has none."], "values": {"has_imaginary_modes": false, "highest_frequency_cm-1": 1224, "optical_frequencies_at_gamma_cm-1": [83, 85, 99, 100, 101, 111, 112, 118, 134, 134, 138, 139, 140, 141, 147, 152, 155, 156, 164, 166, 171, 172, 177, 180, 184, 185, 191, 193, 196, 198, 199, 207, 213, 214, 215, 219, 226, 228, 230, 232, 240, 242, 245, 249, 250, 253, 255, 257, 262, 263, 265, 280, 283, 285, 288, 293, 298, 357, 359, 362, 368, 376, 377, 384, 385, 397, 401, 410, 411, 452, 452, 463, 467, 470, 473, 487, 489, 513, 515, 517, 525, 529, 533, 536, 537, 549, 550, 559, 561, 567, 576, 579, 586, 601, 611, 620, 621, 729, 731, 739, 741, 920, 921, 929, 934, 994, 996, 1017, 1024, 1029, 1033, 1035, 1042, 1050, 1059, 1059, 1064, 1079, 1079, 1086, 1113, 1123, 1125, 1134, 1135, 1156, 1165, 1169, 1211], "highest_longitudinal_frequency_at_gamma_cm-1": 1224, "frequencies_at_zone_boundary_cm-1": {"q = (0, 0, 1/2)": [61, 61, 66, 66, 100, 100, 101, 101, 118, 118, 124, 124, 130, 130, 140, 140, 144, 144, 148, 148, 152, 152, 169, 169, 173, 173, 185, 185, 189, 189, 193, 193, 200, 200, 204, 204, 213, 213, 223, 223, 229, 229, 237, 237, 240, 240, 246, 246, 255, 255, 262, 262, 276, 276, 282, 282, 296, 296, 313, 313, 355, 355, 364, 364, 378, 378, 391, 391, 393, 393, 415, 415, 448, 448, 466, 466, 472, 472, 486, 486, 514, 514, 521, 521, 532, 532, 539, 539, 548, 548, 564, 564, 577, 577, 581, 581, 606, 606, 621, 621, 729, 729, 741, 741, 915, 915, 939, 939, 1007, 1007, 1019, 1019, 1032, 1032, 1034, 1034, 1054, 1054, 1061, 1061, 1087, 1087, 1108, 1108, 1133, 1133, 1142, 1142, 1161, 1161, 1214, 1214], "q = (0, 1/2, 0)": [64, 64, 76, 76, 89, 89, 94, 94, 113, 113, 123, 123, 133, 133, 135, 135, 143, 143, 155, 155, 157, 157, 170, 170, 179, 179, 184, 184, 194, 194, 202, 202, 204, 204, 208, 208, 213, 213, 222, 222, 229, 229, 236, 236, 242, 242, 246, 246, 250, 250, 258, 258, 265, 265, 282, 282, 287, 287, 297, 297, 359, 359, 368, 368, 375, 375, 394, 394, 396, 396, 409, 409, 454, 454, 460, 460, 481, 481, 483, 483, 514, 514, 518, 518, 534, 534, 536, 536, 557, 557, 563, 563, 574, 574, 584, 584, 614, 614, 621, 621, 734, 734, 739, 739, 920, 920, 942, 942, 995, 995, 1020, 1020, 1033, 1033, 1041, 1041, 1054, 1054, 1064, 1064, 1076, 1076, 1106, 1106, 1135, 1135, 1143, 1143, 1162, 1162, 1200, 1200], "q = (1/2, 1/2, 0)": [70, 70, 89, 89, 98, 98, 109, 109, 112, 112, 115, 115, 131, 131, 134, 134, 152, 152, 157, 157, 160, 160, 165, 165, 174, 174, 179, 179, 191, 191, 199, 199, 202, 202, 210, 210, 217, 217, 223, 223, 225, 225, 234, 234, 244, 244, 247, 247, 254, 254, 262, 262, 264, 264, 273, 273, 284, 284, 294, 294, 359, 359, 373, 373, 386, 386, 389, 389, 396, 396, 414, 414, 450, 450, 460, 460, 476, 476, 487, 487, 511, 511, 520, 520, 532, 532, 536, 536, 552, 552, 562, 562, 574, 574, 583, 583, 616, 616, 619, 619, 733, 733, 742, 742, 922, 922, 939, 939, 1011, 1011, 1019, 1019, 1029, 1029, 1040, 1040, 1059, 1059, 1068, 1068, 1075, 1075, 1103, 1103, 1122, 1122, 1139, 1139, 1165, 1165, 1204, 1204], "q = (1/2, 0, 0)": [71, 78, 80, 82, 83, 100, 102, 111, 114, 114, 122, 122, 129, 135, 136, 139, 140, 142, 144, 150, 157, 166, 170, 172, 175, 177, 181, 185, 191, 193, 194, 196, 200, 201, 203, 207, 215, 217, 223, 225, 226, 228, 232, 233, 241, 243, 245, 253, 257, 260, 260, 262, 264, 269, 270, 280, 285, 293, 296, 303, 345, 353, 370, 372, 374, 386, 388, 398, 399, 400, 411, 413, 449, 449, 457, 466, 468, 472, 484, 494, 509, 517, 519, 522, 531, 533, 534, 538, 552, 558, 561, 567, 572, 584, 584, 600, 603, 606, 620, 623, 725, 726, 741, 749, 922, 922, 931, 949, 1007, 1012, 1022, 1027, 1032, 1033, 1037, 1041, 1052, 1054, 1065, 1075, 1079, 1086, 1093, 1117, 1118, 1119, 1137, 1139, 1155, 1158, 1200, 1215], "q = (1/2, 0, 1/2)": [71, 71, 78, 78, 101, 101, 107, 107, 111, 111, 118, 118, 125, 125, 134, 134, 143, 143, 149, 149, 155, 155, 167, 167, 172, 172, 183, 183, 192, 192, 194, 194, 207, 207, 218, 218, 221, 221, 226, 226, 233, 233, 236, 236, 240, 240, 246, 246, 248, 248, 257, 257, 274, 274, 278, 278, 290, 290, 294, 294, 348, 348, 374, 374, 385, 385, 387, 387, 397, 397, 413, 413, 448, 448, 464, 464, 470, 470, 486, 486, 514, 514, 522, 522, 528, 528, 543, 543, 555, 555, 560, 560, 580, 580, 595, 595, 604, 604, 623, 623, 726, 726, 746, 746, 919, 919, 948, 948, 997, 997, 1022, 1022, 1031, 1031, 1038, 1038, 1052, 1052, 1071, 1071, 1080, 1080, 1108, 1108, 1117, 1117, 1141, 1141, 1160, 1160, 1211, 1211], "q = (1/2, 1/2, 1/2)": [75, 75, 91, 91, 93, 93, 100, 100, 110, 110, 119, 119, 128, 128, 140, 140, 145, 145, 151, 151, 163, 163, 164, 164, 176, 176, 179, 179, 189, 189, 201, 201, 206, 206, 215, 215, 216, 216, 224, 224, 230, 230, 236, 236, 241, 241, 247, 247, 248, 248, 259, 259, 260, 260, 284, 284, 288, 288, 289, 289, 365, 365, 365, 365, 380, 380, 395, 395, 403, 403, 407, 407, 451, 451, 459, 459, 479, 479, 480, 480, 515, 515, 520, 520, 529, 529, 541, 541, 553, 553, 558, 558, 578, 578, 581, 581, 615, 615, 620, 620, 736, 736, 739, 739, 920, 920, 944, 944, 997, 997, 1021, 1021, 1034, 1034, 1035, 1035, 1058, 1058, 1065, 1065, 1078, 1078, 1109, 1109, 1126, 1126, 1133, 1133, 1165, 1165, 1207, 1207], "q = (0, 1/2, 1/2)": [77, 77, 85, 85, 91, 91, 100, 100, 102, 102, 118, 118, 124, 124, 139, 139, 150, 150, 159, 159, 163, 163, 169, 169, 173, 173, 180, 180, 190, 190, 190, 190, 207, 207, 209, 209, 214, 214, 226, 226, 228, 228, 234, 234, 239, 239, 246, 246, 255, 255, 268, 268, 270, 270, 277, 277, 285, 285, 301, 301, 360, 360, 360, 360, 388, 388, 388, 388, 401, 401, 407, 407, 453, 453, 454, 454, 481, 481, 482, 482, 514, 514, 518, 518, 535, 535, 536, 536, 556, 556, 566, 566, 579, 579, 579, 579, 613, 613, 617, 617, 733, 733, 739, 739, 918, 918, 938, 938, 1007, 1007, 1018, 1018, 1033, 1033, 1035, 1035, 1055, 1055, 1064, 1064, 1081, 1081, 1110, 1110, 1137, 1137, 1140, 1140, 1158, 1158, 1203, 1203]}, "dispersion_cm-1": {"(ζ, 0, 0)": {"ζ = 0": [0, 0, 0, 83, 86, 99, 100, 101, 111, 116, 118, 134, 134, 138, 139, 140, 141, "…", 1135, 1156, 1165, 1195, 1211], "ζ = 1/4*": [42, 46, 72, 83, 91, 96, 99, 112, 114, 115, 121, 123, 129, 136, 140, "…", 1138, 1143, 1170, 1197, 1213], "ζ = 1/2": [71, 78, 80, 82, 83, 100, 102, 111, 114, 114, 122, 122, 129, 135, 136, "…", 1139, 1155, 1158, 1200, 1215]}, "(0, ζ, 0)": {"ζ = 0": [0, 0, 0, 83, 85, 99, 101, 110, 112, 112, 118, 134, 135, 138, 139, 140, 141, "…", 1136, 1156, 1169, 1197, 1211], "ζ = 1/4*": [36, 40, 61, 84, 85, 86, 99, 103, 108, 114, 121, 132, 134, 135, 138, "…", 1141, 1150, 1172, 1198, 1206], "ζ = 1/2": [64, 64, 75, 75, 89, 89, 94, 94, 113, 113, 123, 123, 133, 133, 135, 135, 143, 143, 155, 155, 157, 157, 170, 170, 179, 179, 184, 184, 194, 194, "…", 1106, 1106, 1135, 1135, 1143, 1143, 1162, 1162, 1200, 1200]}, "(0, 0, ζ)": {"ζ = 0": [0, 0, 0, 83, 85, 99, 100, 104, 111, 113, 118, 134, 134, 138, 139, 141, 141, "…", 1149, 1156, 1165, 1210, 1211], "ζ = 1/4*": [33, 35, 67, 79, 81, 99, 101, 103, 110, 116, 121, 123, 132, 137, 138, "…", 1151, 1153, 1165, 1212, 1213], "ζ = 1/2": [61, 61, 66, 66, 100, 100, 101, 101, 118, 118, 124, 124, 130, 130, 140, 140, 144, 144, 148, 148, 152, 152, 169, 169, 173, 173, 185, 185, 189, 189, "…", 1108, 1108, 1133, 1133, 1142, 1142, 1161, 1161, 1214, 1214]}}, "density_of_states": {"bin_width_cm-1": 100, "percent_of_modes": [5, 19, 21, 8, 8, 12, 3, 3, 0, 4, 10, 6, 1]}, "mean_frequency_cm-1": 482, "mean_frequency_by_element_cm-1": {"Sr": 120, "Co": 197, "P": 643, "O": 523}, "debye_temperature_of_the_mean_frequency_K": 925, "widest_gap_cm-1": 166, "branch_groups": [{"branches": 60, "range_cm-1": [0, 325], "kinetic_energy_percent": {"O": 50, "Co": 29, "P": 11}}, {"branches": 12, "range_cm-1": [345, 416], "kinetic_energy_percent": {"O": 87, "P": 10}}, {"branches": 8, "range_cm-1": [447, 494], "kinetic_energy_percent": {"O": 90}}, {"branches": 20, "range_cm-1": [509, 628], "kinetic_energy_percent": {"O": 76, "P": 23}}, {"branches": 4, "range_cm-1": [725, 749], "kinetic_energy_percent": {"P": 50, "O": 49}}, {"branches": 2, "range_cm-1": [915, 922], "kinetic_energy_percent": {"O": 81, "P": 19}}, {"branches": 2, "range_cm-1": [929, 961], "kinetic_energy_percent": {"O": 82, "P": 18}}, {"branches": 8, "range_cm-1": [994, 1043], "kinetic_energy_percent": {"O": 85, "P": 15}}, {"branches": 16, "range_cm-1": [1050, 1224], "kinetic_energy_percent": {"O": 59, "P": 41}}], "zero_point_energy_meV_per_atom": 89.7, "vibrational_free_energy_meV_per_atom": {"50 K": 90, "100 K": 88, "200 K": 81, "298 K": 67, "600 K": -8, "1000 K": -159}, "vibrational_entropy_J_per_K_mol_atoms": {"50 K": 0.9, "100 K": 4.0, "200 K": 10.8, "298 K": 16.7, "600 K": 30.1, "1000 K": 41.7}, "isochoric_heat_capacity_J_per_K_mol_atoms": {"50 K": 2.3, "100 K": 6.9, "200 K": 12.9, "298 K": 16.5, "600 K": 21.6, "1000 K": 23.6}, "isochoric_specific_heat_at_298_K_J_per_g_K": 0.593, "mean_on_site_force_constant_N_per_m": {"Sr": 91, "Co": 161, "P": 1014, "O": 359}, "rms_displacement_along_one_axis_at_298_K_Å": {"Sr": 0.092, "Co": 0.077, "P": 0.068, "O": 0.088}, "rms_displacement_along_one_axis_at_0_K_Å": {"Sr": 0.043, "Co": 0.042, "P": 0.04, "O": 0.057}, "rms_displacement_by_axis_at_298_K_Å": {"Sr": {"a": 0.081, "b": 0.104, "c": 0.084}, "Co": {"a": 0.078, "b": 0.078, "c": 0.073}, "P": {"a": 0.067, "b": 0.071, "c": 0.064}, "O": {"a": 0.088, "b": 0.089, "c": 0.087}}}, "structure": {"cell": {"a": 7.483, "b": 7.739, "c": 9.539, "beta": 112.11}, "sites": [["Sr", "2a", 0, 0, 0], ["Co", "2b", 0.5, 0, 0], ["Co", "4e", 0.3137, 0.1257, 0.4731], ["P", "4e", 0.1037, 0.0571, 0.7022], ["P", "4e", 0.3889, 0.704, 0.1941], ["O", "4e", 0.098, 0.5164, 0.8051], ["O", "4e", 0.122, 0.1784, 0.5843], ["O", "4e", 0.1832, 0.629, 0.179], ["O", "4e", 0.2295, 0.1161, 0.8642], ["O", "4e", 0.3438, 0.6242, 0.6125], ["O", "4e", 0.4735, 0.5776, 0.1134], ["O", "4e", 0.5003, 0.711, 0.3646]], "relaxed_in": "r²SCAN+U (U = 2.3 eV on Co)", "starting_structure": "a measured one from the Crystallography Open Database"}, "ground_state": {"method": "r²SCAN+U", "program": "dft", "energy_above_hull_meV_per_atom": 0, "magnetic_order": "antiferromagnetic"}, "notes_on_the_results": {"notes": ["The zone's boundary is listed only where a wave doubles the cell. The softest mode there has 33% of its kinetic energy on O, 26% on Sr, 24% on Co and 17% on P, and moves the atoms mostly along b. Sr moves furthest.", "The forces are those of its calculated antiferromagnetic order at 0 K."]}, "run_times": {"this_property": ["r²SCAN+U single point, 308 runs (spin-polarised): from 48 s (44 atoms, 32 k-points) to 6.3 min (88 atoms, 16 k-points) on 16 vCPUs, summing to 14 h.", "PBEsol+U single point, 3 runs (44 atoms, spin-polarised): from 23 s (3×3×3 k-mesh) to 2.0 min (80 k-points) on 16 vCPUs (AMD EPYC), summing to 3.5 min.", "PBEsol+U search for the lowest filling of the orbitals (44 atoms, 6 k-points, spin-polarised, light settings): 3.6 min on 4 vCPUs (AMD EPYC).", "PBEsol+U relaxation (44 atoms, 3×3×3 k-mesh, spin-polarised, 7 steps): 79 s on 16 vCPUs (AMD EPYC).", "PBEsol+U single point with band energies, 3 runs (44 atoms, 80 k-points, spin-polarised): from 59 s (bands at 17 k-points) to 2.5 min (bands at 116 k-points) on 16 vCPUs (AMD EPYC), summing to 5.9 min.", "PBEsol+U DFPT permittivity and Born charges with their ground state (44 atoms, 30 k-points, spin-polarised): 26 min on 16 vCPUs (AMD EPYC).", "phonopy, phonon spectrum and thermal properties from given force constants (44 atoms): 16 s on 4 vCPUs (AMD EPYC).", "phonopy, phonon density of states from given force constants (44 atoms): 6 s on 4 vCPUs (AMD EPYC).", "phonopy, phonon dispersion from given force constants (44 atoms): 2 s on 4 vCPUs (AMD EPYC).", "Together these used 238 vCPU-hours."]}}